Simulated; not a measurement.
{"formula": "LaCu3Se3", "space_group": "P-31m", "property": "electric field gradients and quadrupole couplings", "method": {"name": "r²SCAN", "program": "dft", "known_error": "In our tests on 74 crystals, 83 quadrupole couplings of various elements lay typically 10% from the measured ones, and within 25% four times in five, though small ones can be far off."}, "notes": ["The gradients are for atoms at rest. Vzz is the tensor's principal value of largest size. A coupling is the size of eQVzz/h, for the isotope's tabulated quadrupole moment Q (Stone, IAEA, INDC(NDS)-0833, 2021).", "The remaining notes are on the crystal's structure and ground state.", "r²SCAN puts Cu's and Ag's filled d levels too high, so such a compound's gap is typically 0.6 to 1.1 eV too narrow, and can close."], "caution": "Some of these results are doubtful; see the notes after them.", "values": {"sites": {"La": {"Vzz_1e21_V_per_m2": -1.59, "asymmetry": 0.0, "isotope": "139La", "quadrupole_coupling_size_MHz": 7.94, "highest_NQR_line_MHz": 1.7}, "Cu": {"Vzz_1e21_V_per_m2": -1.06, "asymmetry": 0.88, "Vzz_axis": "at 30° to its shortest bond (to Se)", "isotope": "63Cu", "quadrupole_coupling_size_MHz": 5.66, "highest_NQR_line_MHz": 3.17}, "Se": {"Vzz_1e21_V_per_m2": 3.02, "asymmetry": 0.15}}}, "structure": {"cell": {"a": 7.06, "c": 6.869}, "sites": [["La", "2c", "1/3", "2/3", 0], ["Cu", "6k", 0.3523, 0, 0.3738], ["Se", "6k", 0.321, 0, 0.7369]], "relaxed_in": "r²SCAN", "starting_structure": "a calculated one, made by putting other elements into a structure from the Materials Project or the Crystallography Open Database and relaxing it with the learned potential PET-OMat"}, "ground_state": {"method": "r²SCAN", "program": "dft", "energy_above_hull_meV_per_atom": 36, "magnetic_order": "none"}, "notes_on_the_results": {"notes": ["By Löwdin's projections, Cu's d orbitals hold 9.82 electrons, and dxy + dx²−y² − (dxz + dyz)/2 − dz² is +0.01, with z along the axis of Vzz. These counts move charge from anions to cations, so they compare only between sites with like neighbours, and to about 0.03 electron. A positive imbalance makes Vzz more positive, but uneven p orbitals, which aren't counted, often outweigh it.", "Where the asymmetry is near 1, Vzz's sign and axis say little."]}, "run_times": {"this_property": ["r²SCAN single point with electric field gradients (14 atoms, 150 k-points): 30 s on 4 vCPUs (AMD EPYC).", "r²SCAN single point (14 atoms, 150 k-points): 36 s on 4 vCPUs (AMD EPYC).", "Together these used 4.4 vCPU-minutes."]}}